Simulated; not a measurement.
{"property": "migration barrier of a dopant or an impurity", "host": "WSe2", "host_structure": "bulk 2H", "guest": "Hf", "defect": "interstitial Hf", "charge": 2, "unpaired_electrons": 2, "choice_of_charge": "A rough first look in r²SCAN tried the charges +4, +3, +2, +1 and 0. This one was taken as the lowest of those over part of the gap. It needn't be the stable one at a given Fermi level.", "definition": "The highest point of the lowest path that was found on which the guest can travel without end in at least one direction, counted from the defect's lowest form (a form is a relaxed local minimum), at a fixed charge and spin. As for diffusion in equilibrium, the path needn't pass through that form, though a guest that starts there has to get out of it first. The guest may take a host atom's site while that atom stays beside it (within 3.3 Å for the lowest form, unless the path has a lower one, and about 4.7 Å on the way, or 0.3 Å more in the larger cell). It leaves out the energy to form the defect, and any trapping at others.", "method": "Plane-wave PAW DFT in our DFT code, on the host's measured lattice (Schutte et al., 1987, doi:10.1016/0022-4596(87)90057-0), with the supercell fixed and all atoms free, but for one far atom in each layer, whose two coordinates along the layer were fixed to keep the layers in register. Forms were relaxed from many starts and joined by climbing-image elastic bands, in r²SCAN at 420 eV, in 72 sites with one mean-value k-point. The search then went on from its low forms and hops in 192 sites with one mean-value k-point. In all it took 193 relaxations and 121 bands in r²SCAN. r²SCAN's barrier is from single points on the deciding structures, at 520 eV with 2×2×2 k-points. HSE06's adds to each of those the change from r²SCAN to HSE06 in the 72-site cell, where both relaxed the forms and the bands. HSE06 had no search of its own. The number of unpaired electrons was held, and a path on which it changes could be lower. A charged cell has a uniform background, and no correction, which would nearly cancel in a barrier. There is no zero-point, thermal, spin–orbit or added dispersion term.", "known_errors": "Against measured barriers of interstitials, r²SCAN missed 13 in covalent semiconductors, mostly silicon, by 0.11 eV on average (at worst 0.75 too low); 5 of H, Li and He in TiO₂, SnO₂ and In₂O₃ by 0.42 eV on average (at worst 1.15 too low); and 10 loosely measured ones, most in nitrides, by 0.43 eV on average (at worst 1.15 too low). HSE06 did about as well. None was of a halogen or in HfO₂, ZrO₂ or Al₂O₃, and a measured barrier can include trapping or be along a harder direction. The search can miss a lower form or path. A second one, with other random starts and twice the effort, moved 3 of 97 barriers by over 0.1 eV. VASP, on the same structures, came within 0.02 eV of 18 r²SCAN barriers of closed-shell defects in hosts with a gap, on average, and 0.11 at worst.", "doubts": ["Some of these results are doubtful; see the notes after them."], "migration_barrier_eV": {"r2SCAN": 0.96, "HSE06": 0.87}, "r2SCAN_barrier_is_for_travel": "within the (0 0 1) plane", "directions": {"about": "These are r²SCAN's as relaxed, and those by extent count from form A. Directions and planes are in the conventional cell, and stand for their equivalents, which together may span more dimensions than one path does. All but the lowest had a lighter search, and so are upper bounds.", "r2SCAN_barriers_by_extent_of_travel_eV": {"within the (0 0 1) plane": 0.95, "in all three dimensions": 3.32}}, "path": {"about": "Structures and energies here are r²SCAN's as relaxed, before the final single points, and energies count from form A. A letter stands for all of a form's copies by symmetry, and a hop may be taken either way. Up to five of the lowest forms are listed, with those on the path. Other atoms than those named may lie well off their sites.", "forms": {"A": {"r2SCAN_energy_eV": 0.0, "is": "Hf between the sites. Nearest to the guest are 6 Se at 2.59 Å."}, "B": {"r2SCAN_energy_eV": 0.83, "is": "Hf between the sites. Nearest to the guest are 2 Se at 2.41 Å and 4 Se at 2.81 to 2.82 Å."}, "C": {"r2SCAN_energy_eV": 2.44, "is": "Hf 0.7 Å from a site of W, with a displaced W atom 2.5 Å from it. Nearest to the guest are 2 Se at 2.45 Å, 1 W at 2.47 Å, 2 W at 2.83 to 2.86 Å and 4 Se at 2.88 to 2.93 Å."}}, "hops": [{"hop": 1, "between": ["A", "A"], "largest_moves": "Hf by 3.3 Å", "r2SCAN_energies_along_it_eV": [0.0, 0.18, 0.69, 0.88, 0.95, 0.5, 0.13, 0.0], "is_the_highest": true, "its_moments_or_occupations_change_on_the_way": true}], "a_sequence_of_hops_that_repeats": [1], "at_the_highest_saddle": "Nearest to the guest are 2 Se at 2.40 to 2.42 Å and 2 Se at 2.63 to 2.71 Å."}, "other_spins_with_energies_over_this_lowest_form": [{"unpaired_electrons": 0, "is_a_closed_shell": true, "lowest_form_eV": {"r2SCAN": 0.21, "HSE06": 0.23}, "top_of_its_path_eV": {"r2SCAN": 1.12, "HSE06": 0.98}}], "r2SCAN_as_relaxed_by_sites_in_the_supercell_eV": {"72": 1.07, "192": 0.95, "72, for the larger cell's form and saddle": 1.1}, "structures": {"about": "The cells are the host's measured ones. The atoms are those within 4.5 Å of the guest, in Å from it, as r²SCAN relaxed them. The saddle needn't lie beside the lowest form.", "space_group": "P6_3/mmc (194)", "conventional_cell_ang": [[3.282, 0.0, 0.0], [-1.641, 2.842, 0.0], [0.0, 0.0, 12.96]], "supercell_ang": [[13.128, 0.0, 0.0], [-6.564, 11.369, 0.0], [0.0, 0.0, 25.92]], "lowest_form": ["Hf 0.00 0.00 0.00", "Se 1.69 0.98 -1.69", "Se 1.69 -0.98 1.69", "Se 0.00 1.95 1.70", "Se 0.00 -1.96 -1.69", "Se -1.70 -0.98 1.69", "Se -1.70 0.98 -1.69", "W 0.00 1.94 -3.33", "W 1.68 0.97 3.34", "W 0.00 -1.94 3.33", "W 1.68 -0.97 -3.34", "W -1.68 -0.97 -3.33", "W -1.68 0.97 3.34", "Se 3.28 1.90 1.62", "Se -3.29 -1.90 -1.62", "Se 3.29 -1.90 -1.62", "Se 0.00 3.80 -1.62", "Se -3.29 1.90 1.62", "Se 0.00 -3.80 1.62"], "highest_saddle": ["Hf 0.00 0.00 0.00", "Se -0.53 -1.41 1.87", "Se -0.51 1.26 -2.00", "Se 1.23 1.72 1.57", "Se 1.20 -1.77 -1.67", "Se -2.05 1.66 1.52", "Se -2.07 -1.77 -1.65", "W -0.43 0.74 3.27", "Se 2.78 -1.13 1.61", "Se 2.78 1.03 -1.73", "W -0.45 -0.86 -3.39", "W 1.25 -2.15 3.38", "Se -3.74 -1.14 1.61", "W 1.26 2.03 -3.51", "Se -3.74 1.04 -1.72", "W 2.84 0.78 3.26", "Se 1.19 3.87 -1.75", "Se 1.19 -3.98 1.63", "W 2.82 -0.86 -3.38"]}, "notes_on_the_results": {"doubts": ["r²SCAN's barrier changed by -0.15 eV from the smaller supercell to the larger, so it may not be converged in the cell's size. The larger has twice as many layers but is only 15% wider, so the guest is hardly more dilute along them."]}, "warnings_in_any_run_including_those_set_aside": {"cutoff_below_recommended": "The cutoff of 420 eV is below the recommended 500 eV.", "changed_orbitals": "An atom's p, d or f electrons moved to other orbitals or atoms between two SCF runs.", "lost_moment": "An atom or the cell lost its initial magnetic moment.", "changed_spin": "The magnetic moment of an atom or the cell changed by 0.2 Bohr magnetons between two SCF runs.", "neb_electronic_states": "The barrier may be based on energies from two different electronic states.", "barrier_in_doubt": "The path is highest at an end point, so it has no barrier, to the accuracy of force_tolerance.", "neb_end_point": "The last end point has a residual force of 0.109 eV/Å, so the barrier from this end point is underestimated.", "gap_may_close": "The band gap may be spurious or overestimated because this calculation uses exact exchange with too few k-points."}, "run_times": ["a first look at one charge, with several r²SCAN relaxations side by side, in our DFT code (73 atoms): 761 s on 16 vCPUs (AMD EPYC).", "a stretch of the search, which is many r²SCAN relaxations and elastic bands, in our DFT code, 9 runs (73 atoms): 807 to 7,821 s each on 16 vCPUs (AMD EPYC).", "r²SCAN single point, in our DFT code, 6 runs (73 atoms): 21 to 44 s each on 16 vCPUs (AMD EPYC).", "a stretch of the search, which is many r²SCAN relaxations and elastic bands, in our DFT code, 8 runs (193 atoms): 3,923 to 8,673 s each on 32 vCPUs (AMD EPYC, Intel Xeon).", "r²SCAN single point, at the higher cutoff and on the finer mesh, in our DFT code, 2 runs (193 atoms): 649 to 912 s each on 32 vCPUs (AMD EPYC).", "relaxations in r²SCAN and then in HSE06, in our DFT code, 4 runs (73 atoms): 202 to 397 s each on 16 vCPUs (AMD EPYC).", "elastic bands in r²SCAN and then in HSE06, with their ends' relaxations, in our DFT code, 3 runs (73 atoms): 1,943 to 4,651 s each on 16 vCPUs (AMD EPYC).", "elastic bands in r²SCAN and then in HSE06, with their ends' relaxations, in our DFT code (73 atoms): 2,631 s on 32 vCPUs (AMD EPYC).", "HSE06 single point, in our DFT code, 2 runs (73 atoms): 107 to 324 s each on 16 vCPUs (AMD EPYC).", "r²SCAN single point, at the higher cutoff and on the finer mesh, in our DFT code, 5 runs (193 atoms): 569 to 725 s each on 16 vCPUs (AMD EPYC, Intel Xeon).", "r²SCAN single points that test a closed shell against spin-polarised states, in our DFT code (193 atoms): 728 s on 32 vCPUs (AMD EPYC).", "r²SCAN and HSE06 single points that test a closed shell against spin-polarised states, in our DFT code, 2 runs (73 atoms): 504 to 935 s each on 16 vCPUs (AMD EPYC)."]}